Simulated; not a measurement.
{"formula": "Na3WO4Cl", "space_group": "P4/nmm", "property": "orbital make-up of the electronic states", "method": {"name": "r²SCAN, with Löwdin's projections of the states", "program": "our DFT code", "known_error": "In our tests on 61 crystals, our DFT code and VASP agreed within 0.05 eV on a centre and 1 point on a share nine times in ten, but another choice of orbitals often changes a share by 10 to 60% of itself, and typically moves a centre by 0.1 eV, or by 0.3 for an early metal's d and 0.7 for a metal's p."}, "notes": ["Our DFT code projects the states on free atoms' orbitals, made orthogonal by Löwdin's method, and our own script averages over energy, so counts and shares are approximate.", "A shell's centre is the mean energy of the middle 80% of its filled states, over all its element's atoms, and its marks are the means around their 10% and 90% points. Its count includes its share of the bonds, so a formally empty shell has one too.", "What a shell has below the lowest energy that is counted, as in the 2s bands of N, O and F, is left out, so its count can be short.", "Energies are from the valence-band top, and states are counted down to −12 eV. A shell may have gaps between its marks, so its centre is a mean and needn't be a level. Weight in a distant band can pull a mark far out, and the centre too.", "The shares of the highest filled and the lowest empty state are means over any states that are degenerate with them. Those within 0.3 eV can differ, since a flatter band nearby can outweigh that state.", "These states are calculated without spin–orbit coupling, which would split W 5d.", "The remaining notes are on the crystal's structure and ground state.", "In a wide-gap oxide of Ti, V, Nb, Ta, Mo or W, the gap in r²SCAN is typically 0 to 15% below the measured edge of absorption, by our tests."], "caution": "Some of these results are doubtful; see the notes after them.", "values": {"filled_shells": {"W 5d": {"electrons_per_atom": 3.2, "centre_eV": -2.98, "lower_mark_eV": -3.3, "upper_mark_eV": -2.6}, "O 2p": {"electrons_per_atom": 4.9, "centre_eV": -1.42, "lower_mark_eV": -3.2, "upper_mark_eV": -0.1}, "Cl 3p": {"electrons_per_atom": 5.8, "centre_eV": -0.8, "lower_mark_eV": -1.5, "upper_mark_eV": -0.3}}, "shares_within_0.3_eV_of_the_valence_band_top_percent": {"O 2p": 88, "Cl 3p": 10, "the rest": 2}, "shares_within_0.3_eV_of_the_conduction_band_bottom_percent": {"W 5d": 30, "O 2p": 16, "Cl 3p": 1, "the rest": 54}, "shares_of_the_highest_filled_state_percent": {"O 2p": 96, "Cl 3p": 3, "the rest": 1}, "shares_of_the_lowest_empty_state_percent": {"W 5d": 19, "O 2p": 9, "the rest": 72}}, "structure": {"origin_choice": 2, "cell": {"a": 7.466, "c": 5.31}, "sites": [["Na", "2c", 0.25, 0.25, 0.3536], ["Na", "4d", 0, 0, 0], ["W", "2b", 0.75, 0.25, 0.5], ["O", "8i", 0.25, 0.5593, 0.298], ["Cl", "2c", 0.25, 0.25, 0.8386]], "relaxed_in": "r²SCAN", "starting_structure": "a measured one from the Crystallography Open Database"}, "ground_state": {"method": "r²SCAN", "program": "our DFT code", "energy_above_hull_meV_per_atom": 3, "magnetic_order": "none"}, "notes_on_the_results": {"notes": ["The rest of the states lies in shells that aren't named, such as most elements' outer s, or in no orbital, as between the atoms. At the conduction-band bottom it is so large that the named shells are a poor description. Most metals' empty p shells aren't projected on, so their neighbours' counts and shares take in part of that weight."]}, "run_times": {"this_property": ["Our DFT code, r²SCAN single point with density of states (18 atoms, 80 k-points, 704-point k-mesh for the density of states): 20 s on 16 vCPUs (AMD EPYC)."]}}